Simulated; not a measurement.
{"formula": "Ca3Pt2Zn3", "space_group": "Pnma", "property": "Bader charges", "method": {"name": "r²SCAN, with Bader's analysis of the density", "program": "our DFT code", "known_error": "In our tests on over 100 crystals, our DFT code's and VASP's mean charges of an element differed by 0.01 e in the median, and by about 0.3 e at most, in perchlorates, where our DFT code's match a calculation with all the electrons."}, "notes": ["Sites are numbered by element in the order of the structure's list, and are given only where an element's atoms differ by 0.05 e or more.", "A Bader charge is not an oxidation state: in a salt it's usually smaller, and in an alloy it also counts how the atoms share the space.", "Our own script averages the atoms' charges, and gives any maximum of the density on a bond between two like atoms of a non-metal or metalloid to those atoms.", "Electrons between the atoms, as in an electride, count as an atom's unless the density has a maximum there.", "The values leave out spin–orbit coupling."], "structure": {"cell": {"a": 7.941, "b": 15.333, "c": 5.695}, "sites": [["Ca", "4c", 0.1782, 0.25, 0.1255], ["Ca", "8d", 0.0405, 0.1074, 0.6139], ["Pt", "8d", 0.1169, 0.6062, 0.8835], ["Zn", "4c", 0.334, 0.25, 0.598], ["Zn", "8d", 0.1738, 0.0362, 0.107]], "relaxed_in": "r²SCAN", "starting_structure": "a calculated one from the Alexandria database"}, "values": {"mean_charges_e": {"Ca": 1.38, "Pt": -1.7, "Zn": -0.24}, "charges_of_unlike_sites_e": {"Zn1": -0.72, "Zn2": 0.0}, "mean_basin_volumes_Å3": {"Ca": 14.8, "Pt": 31.3, "Zn": 22.1}}, "ground_state": {"method": "r²SCAN", "program": "our DFT code", "energy_above_hull_meV_per_atom": 6, "magnetic_order": "none"}, "run_times": {"this_property": ["Our DFT code, r²SCAN single point with Bader charges (32 atoms, 140 k-points): 65 s on 16 vCPUs (Intel Xeon)."]}}